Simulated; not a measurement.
{"formula": "UNiPN", "space_group": "P4/nmm", "property": "magnetic ground state among collinear orders", "method": {"name": "r²SCAN", "program": "dft", "known_error": "On compounds of Ce, Yb and the actinides in our tests, it told rightly whether a magnet has a net moment or is an antiferromagnet in 29 of 41, and gave moments to 30 of 43 that have no magnetic order. Its competing phases and elements may have used any of our builds. Put on one zero, their energies agreed within 0.13 meV per atom in nine of ten, but about one magnetic run in fifty ended in another state."}, "notes": ["The moments are spins alone, and a site's is that within a sphere whose radius is about 0.4 of its atom's shortest bond.", "The values with spin–orbit coupling rest on a further run, with no atom moved and the spins started along c. All the others leave it out. A small change in an actinide's spin doesn't show that the coupling matters little.", "A partly filled 5f shell has several states in r²SCAN, and a calculation can end in one that is up to 0.1 eV per atom above the lowest, with another gap and another ranking of the magnetic orders. In our tests, r²SCAN's volumes for metals with moments on uranium ran from 4% too small to 7% too large. In our tests against measurement, r²SCAN bound U₂N₃ too strongly, by 0.12 to 0.15 eV per atom, though it had UN's formation energy right.", "The moments on uranium are the spins alone, without the orbital moment, which opposes the spin and is usually as large or larger. The real moments on uranium, and their order, may be quite different, and in many such metals they vanish.", "The fillings of the 5f orbitals in these states weren't compared, so some of the difference between them may not be a coupling of the spins.", "DFT can miss strong correlation in the 5f bands of uranium, so the real states at the Fermi level may be quite different.", "r²SCAN can give a metal moments that are too large, or that the real one lacks, and can choose the wrong order."], "caution": "Some of these results are doubtful; see the notes after them.", "structure": {"origin_choice": 2, "cell": {"a": 3.794, "c": 7.817}, "sites": [["U", "2c", 0.25, 0.25, 0.3472], ["Ni", "2a", 0.75, 0.25, 0], ["P", "2c", 0.25, 0.25, 0.8488], ["N", "2b", 0.75, 0.25, 0.5]], "relaxed_in": "r²SCAN", "starting_structure": "a calculated one from the Alexandria database"}, "values": {"magnetic_order": "antiferromagnetic", "kind_of_order_is_decided_in_this_method": true, "net_moment_μB_per_formula_unit": 0.0, "site_moments_μB": {"U": [1.17, -1.17], "P": [0.04, -0.04], "N": [0.12, -0.12]}, "with_spin_orbit": {"sizes_of_spin_moments_μB": {"U": 0.97}}, "without_it_on_the_same_k_points": {"sizes_of_spin_moments_μB": {"U": 1.16}}, "list_of_orders": [{"order": "the ground state's order (spins opposed in none of the U–U pairs at 3.59 Å, none at 3.79 Å and all at 6.05 Å)", "energy_meV_per_magnetic_atom": -27}, {"order": "parallel spins", "energy_meV_per_magnetic_atom": 0}, {"order": "spins opposed in all of the U–U pairs at 3.59 Å, none at 3.79 Å and all at 6.05 Å", "energy_meV_per_magnetic_atom": 22}, {"order": "spins opposed in half of the U–U pairs at 3.59 Å, half at 3.79 Å and half at 6.05 Å", "energy_meV_per_magnetic_atom": 26}]}, "ground_state": {"method": "r²SCAN", "program": "dft", "energy_above_hull_meV_per_atom": 0}, "notes_on_the_results": {"notes": ["By their coarse meshes of k-points, the list's energies can be several meV off.", "Spins are parallel out to 5.37 Å, and opposed in all of the U–U pairs at 6.05 Å and in none at 6.46 Å. The spins form (001) layers 2.4 to 5.4 Å apart, two up and two down.", "This is the lowest state found from seven collinear starts. The list's distances and energies, per U, are from rougher runs with fewer k-points, on the structure relaxed from parallel spins. With the full k-points, and relaxed only where that promised a gain, this state lies 27 meV per U below parallel spins. Relaxing this order promised next to no gain, so its structure is the one to which the parallel start relaxed. The list leaves out further states, from +39 up."]}}